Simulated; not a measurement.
{"formula": "Ba3GeO", "space_group": "Pnma", "property": "barrier to an ion's migration", "of": {"ion": "Ba", "charge": 2, "mechanism": "vacancy", "path": "the easiest"}, "method": {"name": "r²SCAN+rVV10 in a supercell, on paths from nudged elastic bands in the learned potential PET-MAD", "program": "The DFT code, with UPET 0.3.1 and ASE 3.30 for the paths", "known_error": "For doubly charged ions in crystals without moments we have compared only four barriers with measurements, which plain r²SCAN missed by 0.1 to 0.3 eV, three of them too low."}, "notes": ["The barrier is the least energy, above the lowest form of one isolated vacancy, at which the hops that were found join into an endless path. The energy to make the vacancy, its binding to other defects, and zero-point motion are left out.", "The supercell has 80 atoms and repeats every 15.0 Å, with the crystal's lattice held. The vacancy is made by removing Ba²⁺, against a uniform background charge, so no polaron goes with it.", "The potential's own figures and the size corrections come from structures that the learned potential PET-MAD relaxed and DFT didn't. The potential was trained on r²SCAN, and has no notion of charge.", "Each energy has its own size correction, for the strain between the defect and its periodic copies, which the potential finds in a cell of 320 atoms.", "An element's sites are numbered in the order in which the structure lists them.", "The search follows a limited number of forms and hops, and can miss a lower path.", "Fixed settings of the search for hops, unless a run says otherwise: BFGS relaxes the defect's forms to 0.015 eV/Å or for 150 steps, whichever comes first. Each hop is first relaxed halfway along, in up to 5 of the roomiest ways past the atoms in between. Only hops that may bear on a barrier, and a few more, get a band, by one of those ways. Another way gets one only if its middle lies below that band's top, so a lower way can be missed. A band starts with 5 to 9 images between its ends, and has springs of 1 eV/Å² and the improved tangent. FIRE moves it to 0.3 eV/Å or for 25 steps, and then, with its top image climbing and looser limits for the others, to 0.04 eV/Å or for 80 steps. A band that passes a resting place is split there. A top image that hasn't settled is then moved on its own, by BFGS. A hop is given up if its ends relax to other places, if over 0.12 eV/Å is left on its top image, or if an atom jumps over 2.2 Å between images. In a larger cell BFGS relaxes each form and saddle to 0.01 eV/Å or for 110 steps, with a saddle kept from moving along its band. Any band still running 120 minutes into the search is stopped, and so is any relaxation at 180 minutes.", "Fixed settings of DFT's correction of a hop: it takes up to 10 quasi-Newton steps, which start from the potential's force constants and move no atom over 0.2 Å. They end once the next is predicted to change the energy by under 0.02 eV, or 0.06 after the last that is allowed, and that change is added. A saddle whose first forces reach 0.15 eV/Å (rms) is also tested by a step off it, if any step is left."], "caution": "The crystal's structure or ground state is in some doubt; see the notes after the results.", "values": {"barrier_eV": 0.46, "path_crosses_the_crystal": "in the bc plane", "hops_calculated_in_DFT": [{"between": "Ba2 and Ba1", "length_Å": 3.85, "direction": "along ⟨221⟩", "saddle_above_the_lowest_form_eV": 0.41}, {"between": "Ba2 and Ba2", "length_Å": 3.87, "saddle_above_the_lowest_form_eV": 0.46}, {"between": "Ba2 and Ba1", "length_Å": 3.87, "saddle_above_the_lowest_form_eV": 0.47}, {"between": "Ba2 and Ba2", "length_Å": 3.82, "direction": "in the ac plane", "saddle_above_the_lowest_form_eV": 0.47}], "energy_above_the_lowest_form_eV": {"Ba2": 0.0, "Ba1": 0.01}, "neighbours_of_the_moving_ion": {"at_the_limiting_saddle": "1 O at 2.45 Å and 2 Ge at 3.31 Å", "nearest_other_atom_there": "Ba at 3.69 Å", "nearest_O_there_had_they_not_moved": "2.24 Å", "nearest_O_when_it_is_on_its_lattice_site": "2 at 2.72 Å"}, "size_correction_in_the_barrier_eV": 0.06, "by_the_learned_potential_alone": {"barrier_eV": 0.6, "energies_along_the_limiting_hop_without_size_correction_eV": [0.0, 0.1, 0.36, 0.54, 0.43, 0.25, 0.15, 0.08, 0.0], "limiting_hop_bows_by_Å": 0.3}}, "structure": {"cell": {"a": 7.58, "b": 10.705, "c": 7.511}, "sites": [["Ba", "4c", 0.0148, 0.25, 0.073], ["Ba", "8d", 0.217, 0.0379, 0.7162], ["Ge", "4c", 0.4706, 0.25, 0.9902], ["O", "4a", 0, 0, 0]], "relaxed_in": "r²SCAN+rVV10", "starting_structure": "a calculated one from the Materials Project"}, "ground_state": {"method": "r²SCAN+rVV10", "program": "dft", "energy_above_hull_meV_per_atom": 0, "magnetic_order": "none"}, "notes_on_the_results": {"notes": ["As the potential relaxes it, without DFT, the vacancy is lowest at Ba2. It is 0.02 eV higher at Ba1.", "For the lowest vacancy and the other form, DFT's energy is that of a structure which the potential relaxed and DFT didn't, since DFT's forces on it were already small.", "On the potential's vacancy and saddle, r²SCAN+rVV10 found forces of 0.04 eV/Å (rms). Relaxing the saddle in r²SCAN+rVV10 moved atoms by up to 0.08 Å. That took 1 step for the saddle.", "Of 13 candidate hops, the potential has a finished band for 6. With no correction for the cell's size, it has the limiting hop's top at 0.54 eV. The lowest hops that this calculation left to the potential are one from Ba2 to Ba1, of 3.83 Å, with its top at 0.66 eV; one from Ba2 to Ba1, of 3.89 Å, at 0.71 eV. Those with no finished band include one from Ba2 to Ba2, of 4.54 Å along b, whose roughly relaxed middle lies at 1.66 eV.", "Joining hops into one network in all three directions takes 0.47 eV, by a calculation that rests partly on structures which only the potential relaxed.", "In the supercell the potential has 0.54 eV for the saddle that limits its own easiest path, and on the same structures, with no atom moved, a second potential, PET-OMat, has 0.43 eV.", "The remaining notes are on the crystal's structure and ground state.", "In r²SCAN+rVV10, a gap as narrow as this crystal's is often half the real one, or less."]}, "run_times": {"this_property": ["The learned potential PET-MAD, relaxations and nudged elastic bands for a vacancy's hops, then single points of the smaller cell in PET-OMat (79 atoms, at least 6 paths, minima and saddles relaxed again with 319 atoms): 2.9 min on 16 vCPUs (AMD EPYC).", "The learned potential PET-MAD, finite-difference Hessian to precondition DFT's steps, 6 runs (79 atoms): 45 to 76 s each on 4 vCPUs, summing to 6.0 min.", "r²SCAN+rVV10 single point, 10 runs (79 atoms, 4 k-points, charged cell): 24 to 43 s each on 16 vCPUs (AMD EPYC), summing to 5.4 min.", "Together these used 2.6 vCPU-hours."]}}